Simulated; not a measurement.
{"formula": "C2H6K3O8P", "space_group": "P-1", "property": "electronic permittivity and Born charges", "method": {"name": "HSE06 perturbation theory, with the ions held, on the structure from r²SCAN+rVV10", "program": "dft", "known_error": "In our tests of HSE06 on 19 crystals without moments, the electronic permittivity was typically 2% from the measured one, and at worst 35% too low, but no tested crystal was molecular or hydrogen-bonded."}, "notes": ["The indices and the reflectance, at normal incidence, hold well below the gap and above the vibrations, and the polarisability is by Clausius and Mossotti's relation. A single permittivity is a mean over directions, and the single index and the reflectance follow from the mean electronic permittivity. The principal indices are listed lowest first, and the birefringence is their spread.", "Tensors have x along a and y in the plane of a and b, and a Born tensor is that of the atom at its site's listed position, with a row for each direction of the field. An element's sites are numbered in the structure's order.", "The structure's stability wasn't tested in HSE06.", "The remaining notes are on the crystal's structure and ground state.", "The gap in r²SCAN+rVV10 is typically 20 to 30% too narrow, by our tests."], "structure": {"cell": {"a": 7.179, "b": 7.369, "c": 9.238, "alpha": 86.38, "beta": 79.73, "gamma": 81.03}, "sites": [["K", "2i", 0.0545, 0.1338, 0.1643], ["K", "2i", 0.2937, 0.4645, 0.7727], ["K", "2i", 0.4179, 0.9995, 0.794], ["H", "2i", 0.0565, 0.8789, 0.4227], ["H", "2i", 0.1119, 0.6383, 0.4291], ["H", "2i", 0.227, 0.3333, 0.325], ["H", "2i", 0.3093, 0.3494, 0.0725], ["H", "2i", 0.3467, 0.2299, 0.4411], ["H", "2i", 0.4735, 0.7219, 0.9885], ["C", "2i", 0.1734, 0.7653, 0.3967], ["C", "2i", 0.3234, 0.7744, 0.4926], ["P", "2i", 0.1282, 0.6881, 0.1341], ["O", "2i", 0.0673, 0.1957, 0.8472], ["O", "2i", 0.1205, 0.4867, 0.1806], ["O", "2i", 0.2475, 0.7164, 0.983], ["O", "2i", 0.2519, 0.768, 0.2436], ["O", "2i", 0.2593, 0.7916, 0.6275], ["O", "2i", 0.2658, 0.2127, 0.3689], ["O", "2i", 0.3941, 0.2532, 0.0132], ["O", "2i", 0.4973, 0.7589, 0.4339]], "relaxed_in": "r²SCAN+rVV10", "starting_structure": "a measured one from the Crystallography Open Database"}, "values": {"electronic_permittivity": 2.21, "refractive_index": 1.49, "principal_refractive_indices": [1.449, 1.497, 1.508], "birefringence": 0.059, "reflectance_below_the_gap": 0.038, "electronic_polarisability_Å3_per_formula_unit": 16.2, "electronic_permittivity_tensor": [[2.24, -0.03, 0], [-0.03, 2.11, 0.02], [0, 0.02, 2.27]], "born_charges_e": [{"site": "K1", "mean": 1.21, "tensor": [[1.16, 0.03, 0.07], [0.05, 1.28, -0.04], [0, -0.04, 1.21]]}, {"site": "K2", "mean": 1.17, "tensor": [[1.16, -0.02, -0.09], [0, 1.17, 0.01], [-0.05, 0, 1.2]]}, {"site": "K3", "mean": 1.21, "tensor": [[1.2, 0.02, -0.08], [-0.02, 1.25, 0.03], [-0.02, -0.01, 1.19]]}, {"site": "H1", "mean": 0.01, "tensor": [[0.07, 0.1, -0.07], [0.08, 0, -0.02], [0.03, -0.04, -0.03]]}, {"site": "H2", "mean": 0.0, "tensor": [[0.07, -0.08, -0.04], [-0.04, -0.04, 0.03], [0.05, 0.11, -0.02]]}, {"site": "H3", "mean": 0.5, "tensor": [[0.38, -0.16, 0.12], [-0.22, 0.55, -0.29], [0.13, -0.24, 0.57]]}, {"site": "H4", "mean": 0.58, "tensor": [[0.5, -0.3, -0.23], [-0.39, 0.7, 0.29], [-0.26, 0.24, 0.55]]}, {"site": "H5", "mean": 0.6, "tensor": [[0.95, 0.02, 0.48], [-0.03, 0.25, -0.01], [0.37, 0.02, 0.6]]}, {"site": "H6", "mean": 0.65, "tensor": [[1.37, 0.03, -0.07], [0, 0.25, -0.04], [-0.26, -0.05, 0.33]]}, {"site": "C1", "mean": 0.46, "tensor": [[-0.1, -0.05, 0.04], [-0.09, 0.37, 0.11], [-0.42, -0.05, 1.12]]}, {"site": "C2", "mean": 1.61, "tensor": [[2.19, -0.14, -0.58], [-0.1, 0.3, 0.29], [-0.39, 0.29, 2.33]]}, {"site": "P", "mean": 3.11, "tensor": [[2.91, -0.14, -0.12], [0.04, 3.2, -0.02], [0.28, 0.18, 3.23]]}, {"site": "O1", "mean": -1.52, "tensor": [[-1.85, 0.46, 0.1], [0.36, -1.56, -0.04], [-0.02, -0.03, -1.15]]}, {"site": "O2", "mean": -1.61, "tensor": [[-1.23, 0.05, 0.06], [0.1, -2.3, 0.23], [0.03, 0.07, -1.3]]}, {"site": "O3", "mean": -1.6, "tensor": [[-1.69, -0.02, 0.35], [-0.03, -1.14, 0.07], [0.43, 0.08, -1.98]]}, {"site": "O4", "mean": -1.37, "tensor": [[-1.14, -0.2, -0.44], [-0.25, -0.92, -0.33], [-0.44, -0.31, -2.05]]}, {"site": "O5", "mean": -1.37, "tensor": [[-1.07, 0.06, 0.42], [0, -0.76, -0.21], [0.05, -0.17, -2.29]]}, {"site": "O6", "mean": -1.07, "tensor": [[-1.23, 0.1, -0.28], [0.17, -0.87, 0.11], [-0.22, 0.1, -1.11]]}, {"site": "O7", "mean": -1.19, "tensor": [[-1.5, 0.15, 0.14], [0.24, -1.03, -0.08], [0.27, -0.03, -1.05]]}, {"site": "O8", "mean": -1.39, "tensor": [[-2.14, 0.12, 0.22], [0.13, -0.67, -0.09], [0.44, -0.12, -1.35]]}]}, "ground_state": {"method": "r²SCAN+rVV10", "program": "dft", "energy_above_hull_meV_per_atom": 66, "magnetic_order": "none"}, "run_times": {"this_property": ["HSE06 single point (40 atoms, 8 k-points): 26 s on 16 vCPUs (Intel Xeon).", "HSE06 DFPT permittivity and Born charges with their ground state (40 atoms, 8 k-points, further k-points of its own for the field's response): 3.8 min on 16 vCPUs (Intel Xeon).", "Together these used 67 vCPU-minutes."]}}